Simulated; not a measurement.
{"material": "amorphous SiO₂/largely crystalline HfO₂ with an oxide layer of 50% Li and 50% Sc", "family": "dipole layers between amorphous silica and largely crystalline hafnia", "design": {"dopant": "Sc", "codopant": "Li", "share": 50}, "added_cations_1e14_per_cm2": {"Li": 3.63, "Sc": 3.63}, "method": "Learned potentials made this structure. NEP89 quenched the two films, and PET-MAD relaxed them, and then, with every mass set to 25 u, melted the middle of the stack at 5000 K, held it at 3200 K for 4.5 ps, cooled it to 1400 K in 9 ps and then to 100 K, and relaxed it. r²SCAN at 500 eV (PAW, Γ point, dipole correction) then relaxed it for up to 12 steps, towards 0.12 eV/Å. Atoms tagged 0 stayed where the potentials put them, and those tagged 2 moved as one body. The undoped stacks' and crystalline oxides' values were calculated beforehand in the DFT code, with the same PAW files. A threshold shift is the vacuum step of a blank, which is the same stack with a layer of HfO₂, less this stack's.", "check_against_measurements": "This method missed its check: for six elements, differences between mean shifts were 0.32 V off, where 0.25 was allowed and predicting no change gives 0.44. That supports a large change's direction, and not its size. The other quantities are unchecked. No measured shift was compared for Li. Measured with Sc alone, in other stacks: −0.05 V for a whole film of its oxide, with fixed charge taken out (Adachi et al., ECS Transactions 11(4), 157, 2007).", "limits": "There is no silicon channel, gate metal or fixed charge, and the layer was put at the interface by hand. The potentials have no explicit long-range electrostatics. PET-MAD's energies favour large dipoles more than r²SCAN's do, so it probably exaggerates differences between layers. The slab's free faces can set its gap. The melt's height is fixed by an assumed volume for each oxide, which the added thickness mostly repeats.", "note": "This is one small glass. Its step scatters from glass to glass by 0.6 to 1.2 V, depending on the layer, so only the mean of many is a prediction. A state's shares are as the DFT code divides it among the atoms, and another division would give other shares.", "zero_of_the_shifts": "The blank only adds HfO₂ to HfO₂, which should shift nothing, yet its vacuum step lies 0.26 ± 0.05 V from that of the stack with no layer, for an unknown cause. So the zero of these shifts is unsure by about that much, and those from the blank were mostly more negative than the measured ones.", "threshold_shift_of_all_cells_V": {"mean": -0.654, "standard_error": 0.082, "cells": 128, "mean_from_the_stack_with_no_layer": -0.389}, "r2SCAN": {"vacuum_step_hafnia_less_silica_eV": -1.786, "slab_gap_eV": 3.683, "highest_filled_state_shares": {"O": 0.91, "Si": 0.05, "Hf": 0.0, "Sc": 0.0, "Li": 0.04}, "lowest_empty_state_shares": {"O": 0.38, "Si": 0.0, "Hf": 0.6, "Sc": 0.02, "Li": 0.0}, "threshold_shift_V": -0.055, "largest_force_left_eV_per_angstrom": 0.944, "dopants": {"Li": {"effective_coordination_number": 2.88, "oxygen_bond_angstrom": 1.969, "share_of_its_oxygens_on_Si": 0.9, "share_of_its_oxygens_on_Hf": 0.4}, "Sc": {"effective_coordination_number": 4.36, "oxygen_bond_angstrom": 2.038, "share_of_its_oxygens_on_Si": 0.41, "share_of_its_oxygens_on_Hf": 0.82}}, "Si_O_Si_bridges": 39, "oxygens_on_one_Si": 18, "O_O_bonds": 0}, "structure_from_the_learned_potentials": {"cell_angstrom": [10.5, 10.5, 28.0], "elements": "O Si O Si O O Si Si O Si O Si O O O O Si O O O O Si Si O O O Si O O O O O Si O O O O Si O O O O Si O O Si Si Si O O O Si O O Si O O O O O O Si Si O O O O O Si Si Si Si O Hf O O Hf O O O Hf Hf O O O Hf O Hf O Hf O O Hf O O O O Hf O O O O O Hf Hf O O Hf Hf O O Hf Hf O Hf O O Hf O O O O O O O O Hf O Hf O Hf O O O O O O Hf O O O Hf Hf Hf O O Sc Li O O O O Li Li Sc O O Sc Sc Li", "tags": "0011100001111100010101111001100101010111011010111111001101100000000000111122222221121211112122221211111121212222222221211112222111221212111121111111111111111111", "positions_angstrom": [[10.264, 2.8, 5.326], [2.263, 7.018, 6.87], [3.603, 6.47, 14.309], [4.451, 8.255, 11.705], [3.759, 7.16, 10.745], [3.798, 2.827, 8.115], [10.419, 5.594, 7.365], [8.931, 3.667, 5.834], [3.517, 6.931, 5.867], [4.238, 4.053, 18.086], [4.576, 1.18, 10.008], [3.882, 2.634, 9.751], [9.594, 4.053, 13.5], [4.908, 0.24, 14.935], [2.628, 7.058, 8.45], [5.298, 7.05, 7.691], [6.586, 6.3, 8.283], [5.3, 9.276, 10.735], [7.691, 7.498, 8.348], [3.33, 8.889, 12.682], [1.378, 5.684, 6.687], [10.468, 0.746, 12.185], [4.691, 9.372, 15.707], [9.284, 2.229, 9.724], [0.588, 0.227, 10.817], [4.754, 1.205, 6.174], [3.985, 2.627, 6.51], [7.152, 0.558, 10.171], [1.685, 3.804, 14.198], [5.816, 10.239, 8.144], [1.142, 0.468, 5.956], [3.124, 8.945, 15.7], [9.658, 3.0, 8.396], [0.702, 2.129, 12.634], [2.437, 2.69, 5.962], [0.196, 10.154, 13.392], [10.167, 6.987, 8.142], [6.275, 4.39, 10.819], [4.819, 3.775, 10.491], [5.524, 7.411, 12.661], [7.506, 3.908, 5.048], [1.39, 8.297, 10.43], [5.676, 0.031, 9.758], [3.308, 9.922, 7.266], [8.872, 1.132, 12.019], [5.055, 7.336, 6.104], [0.505, 9.49, 9.792], [9.049, 7.498, 9.269], [6.465, 5.591, 9.733], [7.258, 3.094, 10.828], [9.463, 9.041, 9.599], [5.184, 6.867, 14.192], [1.452, 8.335, 6.362], [1.031, 9.946, 8.362], [2.303, 6.984, 10.049], [2.444, 2.802, 10.357], [5.306, 8.948, 5.88], [1.543, 5.691, 10.561], [6.67, 5.057, 12.235], [5.923, 6.235, 5.238], [10.247, 4.506, 8.548], [1.723, 9.815, 6.941], [6.281, 4.722, 5.809], [6.855, 5.044, 7.299], [4.933, 3.802, 5.881], [8.547, 2.899, 7.217], [9.44, 5.187, 6.144], [0.447, 2.175, 7.811], [0.943, 2.064, 6.241], [4.836, 10.209, 6.838], [0.261, 3.047, 13.945], [8.091, 1.737, 10.71], [2.058, 6.882, 16.792], [9.617, 1.264, 18.873], [0.584, 6.483, 22.889], [0.578, 8.924, 22.95], [9.333, 2.536, 22.527], [2.329, 6.532, 20.93], [4.079, 6.482, 22.887], [2.33, 1.284, 20.946], [2.329, 7.778, 22.519], [9.052, 7.345, 18.926], [8.958, 6.681, 10.622], [9.33, 9.257, 21.137], [5.425, 9.392, 17.232], [5.832, 2.536, 22.528], [4.019, 10.406, 19.359], [1.704, 8.878, 17.329], [6.697, 1.144, 17.0], [9.941, 0.042, 15.279], [5.827, 6.536, 20.929], [4.049, 2.532, 18.615], [0.582, 5.119, 21.412], [2.33, 4.002, 21.13], [7.581, 8.925, 22.952], [0.581, 3.681, 22.946], [6.062, 5.682, 14.899], [9.33, 7.78, 22.52], [2.099, 0.318, 17.154], [0.457, 7.836, 18.611], [7.646, 0.387, 19.217], [0.506, 2.615, 18.332], [0.436, 8.802, 15.677], [9.788, 4.227, 17.833], [4.08, 10.371, 21.428], [0.735, 0.098, 19.389], [9.333, 6.532, 20.933], [7.678, 4.618, 13.946], [7.582, 10.372, 21.43], [5.832, 4.007, 21.133], [7.582, 1.239, 22.905], [2.331, 2.534, 22.528], [0.58, 10.371, 21.429], [9.334, 4.002, 21.128], [7.584, 5.119, 21.409], [0.584, 1.237, 22.905], [4.079, 8.923, 22.948], [2.176, 5.402, 15.329], [4.082, 1.237, 22.903], [8.291, 5.532, 18.656], [3.118, 4.555, 17.031], [7.365, 8.443, 19.002], [0.509, 5.217, 19.212], [5.832, 9.261, 21.14], [7.584, 3.681, 22.943], [5.831, 1.288, 20.946], [5.83, 7.779, 22.519], [10.277, 1.998, 15.104], [9.678, 6.663, 15.39], [8.591, 7.703, 16.879], [4.08, 5.118, 21.411], [2.33, 9.257, 21.137], [8.358, 2.846, 18.448], [9.331, 1.283, 20.947], [0.945, 6.688, 14.245], [7.579, 6.484, 22.883], [8.546, 6.612, 13.856], [2.526, 1.174, 18.832], [0.33, 5.082, 16.322], [3.164, 8.03, 18.732], [4.08, 3.68, 22.944], [7.559, 9.779, 17.357], [5.165, 8.306, 18.94], [2.22, 6.213, 18.657], [6.897, 2.868, 14.224], [5.555, 8.155, 15.095], [6.419, 2.065, 18.685], [10.427, 5.983, 11.469], [8.011, 10.178, 15.23], [8.428, 4.965, 16.017], [5.812, 3.98, 17.693], [3.878, 5.107, 19.302], [2.179, 3.258, 12.067], [1.524, 4.165, 9.59], [6.596, 1.188, 15.01], [5.471, 6.767, 17.88], [9.495, 10.483, 17.325], [2.011, 8.408, 14.037], [6.763, 5.642, 16.977], [7.6, 6.831, 11.966]]}, "structure_after_r2SCAN": {"cell_angstrom": [10.5, 10.5, 28.0], "elements": "O Si O Si O O Si Si O Si O Si O O O O Si O O O O Si Si O O O Si O O O O O Si O O O O Si O O O O Si O O Si Si Si O O O Si O O Si O O O O O O Si Si O O O O O Si Si Si Si O Hf O O Hf O O O Hf Hf O O O Hf O Hf O Hf O O Hf O O O O Hf O O O O O Hf Hf O O Hf Hf O O Hf Hf O Hf O O Hf O O O O O O O O Hf O Hf O Hf O O O O O O Hf O O O Hf Hf Hf O O Sc Li O O O O Li Li Sc O O Sc Sc Li", "tags": "0011100001111100010101111001100101010111011010111111001101100000000000111122222221121211112122221211111121212222222221211112222111221212111121111111111111111111", "positions_angstrom": [[10.264, 2.8, 5.326], [2.263, 7.018, 6.87], [3.65, 6.669, 14.111], [4.424, 8.434, 11.612], [3.737, 7.266, 10.745], [3.798, 2.827, 8.115], [10.419, 5.594, 7.365], [8.931, 3.667, 5.834], [3.517, 6.931, 5.867], [3.956, 4.617, 17.828], [4.558, 1.262, 10.007], [3.843, 2.697, 9.75], [9.639, 4.586, 13.118], [5.101, 0.567, 14.515], [2.628, 7.058, 8.45], [5.298, 7.05, 7.691], [6.586, 6.3, 8.283], [5.296, 9.373, 10.626], [7.691, 7.498, 8.348], [3.329, 9.145, 12.564], [1.378, 5.684, 6.687], [10.473, 1.063, 12.104], [4.662, 9.862, 15.444], [9.25, 2.292, 9.738], [0.505, 0.299, 10.801], [4.754, 1.205, 6.174], [3.985, 2.627, 6.51], [7.125, 0.684, 10.181], [1.622, 4.304, 13.939], [5.816, 10.239, 8.144], [1.142, 0.468, 5.956], [3.045, 9.732, 15.429], [9.658, 3.0, 8.396], [0.635, 2.529, 12.351], [2.437, 2.69, 5.962], [0.378, 10.624, 13.382], [10.167, 6.987, 8.142], [6.199, 4.493, 10.838], [4.747, 3.839, 10.552], [5.565, 7.71, 12.566], [7.506, 3.908, 5.048], [1.355, 8.33, 10.427], [5.671, 0.143, 9.711], [3.308, 9.922, 7.266], [8.832, 1.318, 12.049], [5.055, 7.336, 6.104], [0.475, 9.531, 9.791], [9.053, 7.514, 9.249], [6.404, 5.619, 9.708], [7.212, 3.22, 10.877], [9.442, 9.068, 9.583], [5.169, 7.199, 14.068], [1.452, 8.335, 6.362], [1.031, 9.946, 8.362], [2.286, 7.023, 10.051], [2.402, 2.902, 10.328], [5.306, 8.948, 5.88], [1.613, 5.691, 10.624], [6.567, 5.294, 12.179], [5.923, 6.235, 5.238], [10.247, 4.506, 8.548], [1.723, 9.815, 6.941], [6.281, 4.722, 5.809], [6.855, 5.044, 7.299], [4.933, 3.802, 5.881], [8.547, 2.899, 7.217], [9.44, 5.187, 6.144], [0.447, 2.175, 7.811], [0.943, 2.064, 6.241], [4.836, 10.209, 6.838], [0.237, 3.511, 13.616], [8.043, 1.872, 10.718], [2.202, 7.561, 16.438], [9.216, 1.919, 18.598], [0.209, 7.177, 22.572], [0.204, 9.619, 22.634], [8.958, 3.231, 22.211], [1.955, 7.226, 20.614], [3.704, 7.176, 22.571], [1.956, 1.979, 20.63], [1.955, 8.472, 22.203], [8.944, 7.932, 18.606], [8.948, 6.698, 10.596], [8.955, 9.951, 20.821], [5.25, 9.914, 17.027], [5.458, 3.231, 22.211], [3.385, 11.038, 18.941], [1.797, 9.444, 17.143], [6.597, 1.6, 16.534], [10.136, 0.627, 15.317], [5.452, 7.23, 20.613], [3.732, 3.091, 18.301], [0.208, 5.814, 21.096], [1.956, 4.697, 20.814], [7.206, 9.619, 22.636], [0.206, 4.376, 22.63], [6.122, 6.087, 14.743], [8.956, 8.475, 22.204], [1.546, 0.918, 16.753], [0.404, 8.4, 18.269], [7.28, 1.013, 18.91], [0.21, 3.227, 18.047], [0.405, 9.256, 15.56], [9.543, 4.849, 17.535], [3.706, 11.066, 21.112], [0.374, 0.801, 19.104], [8.958, 7.227, 20.617], [7.752, 5.07, 13.78], [7.207, 11.067, 21.114], [5.457, 4.702, 20.816], [7.207, 1.934, 22.589], [1.956, 3.229, 22.212], [0.206, 11.066, 21.112], [8.96, 4.697, 20.812], [7.209, 5.813, 21.093], [0.209, 1.932, 22.588], [3.704, 9.617, 22.632], [2.068, 5.957, 15.025], [3.707, 1.931, 22.587], [8.079, 6.143, 18.376], [2.795, 5.103, 16.813], [7.253, 9.01, 18.756], [0.176, 5.863, 18.96], [5.457, 9.955, 20.824], [7.21, 4.376, 22.626], [5.456, 1.983, 20.63], [5.455, 8.473, 22.203], [10.211, 2.551, 14.807], [9.655, 7.367, 15.163], [8.466, 8.279, 16.62], [3.706, 5.813, 21.095], [1.955, 9.952, 20.821], [8.043, 3.474, 18.011], [8.957, 1.978, 20.631], [0.907, 7.257, 13.975], [7.204, 7.179, 22.567], [8.515, 7.117, 13.662], [2.052, 1.888, 18.496], [0.312, 5.922, 16.291], [3.095, 8.448, 18.541], [3.705, 4.374, 22.628], [7.415, 10.262, 17.017], [5.07, 8.661, 18.697], [1.915, 6.728, 18.225], [7.09, 3.319, 14.147], [5.386, 8.49, 15.004], [6.105, 2.562, 18.14], [10.325, 5.993, 11.561], [8.176, 10.591, 15.046], [8.456, 5.474, 15.807], [5.513, 4.505, 17.386], [3.6, 5.699, 19.009], [2.328, 4.103, 11.754], [1.511, 4.224, 9.464], [6.82, 1.497, 14.526], [5.425, 7.214, 17.599], [9.267, 11.029, 17.203], [1.854, 9.07, 13.825], [6.671, 6.04, 16.732], [7.546, 7.178, 11.83]]}, "run_times": ["melt and quench of 2 cells with the learned potential PET-MAD, 64 runs (160 atoms): 2,253 to 5,041 s each on 4 vCPUs (AMD EPYC, Intel Xeon).", "r²SCAN relaxation, 128 runs (160 atoms): 98 to 742 s each on 16 vCPUs (AMD EPYC, Intel Xeon).", "HSE06 single point, 4 runs (160 atoms): 437 to 565 s each on 16 vCPUs (AMD EPYC)."]}